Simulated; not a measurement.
{"material": "amorphous SiO₂/largely crystalline HfO₂ with an oxide layer of 50% Nd and 50% Sc", "family": "dipole layers between amorphous silica and largely crystalline hafnia", "design": {"dopant": "Sc", "codopant": "Nd", "share": 50}, "added_cations_1e14_per_cm2": {"Nd": 3.63, "Sc": 3.63}, "method": "Learned potentials made this structure. NEP89 quenched the two films, and PET-MAD relaxed them, and then, with every mass set to 25 u, melted the middle of the stack at 5000 K, held it at 3200 K for 4.5 ps, cooled it to 1400 K in 9 ps and then to 100 K, and relaxed it. r²SCAN in our DFT code at 500 eV (PAW, Γ point, dipole correction) then relaxed it for up to 12 steps, towards 0.12 eV/Å. Atoms tagged 0 stayed where the potentials put them, and those tagged 2 moved as one body. The undoped stacks' and crystalline oxides' values were calculated beforehand in our DFT code, with the same PAW files. A threshold shift is the vacuum step of a blank, which is the same stack with a layer of HfO₂, less this stack's. The learned potential is poor for open 4f shells, so it melted La in place of Nd, and only the DFT relaxation tells the two apart. There Nd is trivalent, with its 4f electrons held in the core, so their levels are left out of the gap.", "check_against_measurements": "This method missed its check: for six elements, differences between mean shifts were 0.32 V off, where 0.25 was allowed and predicting no change gives 0.44. That supports a large change's direction, and not its size. The other quantities are unchecked. No measured shift was compared for Nd. Measured with Sc alone, in other stacks: −0.05 V for a whole film of its oxide, with fixed charge taken out (Adachi et al., ECS Transactions 11(4), 157, 2007).", "limits": "There is no silicon channel, gate metal or fixed charge, and the layer was put at the interface by hand. The potentials have no explicit long-range electrostatics. PET-MAD's energies favour large dipoles more than r²SCAN's do, so it probably exaggerates differences between layers. The slab's free faces can set its gap. The melt's height is fixed by an assumed volume for each oxide, which the added thickness mostly repeats.", "note": "This is one small glass. Its step scatters from glass to glass by 0.6 to 1.2 V, depending on the layer, so only the mean of many is a prediction. A state's shares are as our DFT code divides it among the atoms, and another division would give other shares.", "caution": "Some of these results are doubtful; see the notes after them.", "zero_of_the_shifts": "The blank only adds HfO₂ to HfO₂, which should shift nothing, yet its vacuum step lies 0.26 ± 0.05 V from that of the stack with no layer, for an unknown cause. So the zero of these shifts is unsure by about that much, and those from the blank were mostly more negative than the measured ones.", "threshold_shift_of_all_cells_V": {"mean": -0.433, "standard_error": 0.063, "cells": 128, "mean_from_the_stack_with_no_layer": -0.168}, "r2SCAN": {"vacuum_step_hafnia_less_silica_eV": -0.097, "slab_gap_eV": 3.39, "highest_filled_state_shares": {"O": 0.95, "Si": 0.0, "Hf": 0.05, "Nd": 0.0, "Sc": 0.0}, "lowest_empty_state_shares": {"O": 0.52, "Si": 0.07, "Hf": 0.0, "Nd": 0.36, "Sc": 0.05}, "threshold_shift_V": -0.993, "largest_force_left_eV_per_angstrom": 0.115, "dopants": {"Nd": {"effective_coordination_number": 4.87, "oxygen_bond_angstrom": 2.36, "share_of_its_oxygens_on_Si": 0.4, "share_of_its_oxygens_on_Hf": 0.6}, "Sc": {"effective_coordination_number": 4.59, "oxygen_bond_angstrom": 2.059, "share_of_its_oxygens_on_Si": 0.4, "share_of_its_oxygens_on_Hf": 0.6}}, "Si_O_Si_bridges": 42, "oxygens_on_one_Si": 12, "O_O_bonds": 0}, "structure_from_the_learned_potentials": {"cell_angstrom": [10.5, 10.5, 29.0], "elements": "O O O Si O O Si Si O O O O O O Si O O Si Si O O O Si O O Si Si Si Si O O O Si Si O O O O O O O O O Si O Si O O O O O O Si Si Si O Si O Si O Si O O Si O Si Si O O O O O O O Hf Hf O O O Hf O O O Hf O Hf Hf O O O O Hf O Hf O O Hf O Hf O Hf O O Hf O Hf O O O O O O Hf O O O O Hf Hf Hf O O O O O Hf O Hf O O O Hf Hf Hf O O Hf O Hf O O O O O Nd O O Sc Sc O Sc Nd O O O Nd O O O Nd O Sc O O", "tags": "01010100010011000111100111110000001010000111001100110011100000001111001121211112211112222111111121111222212212222111221122211112121121122122112111111111111111111111", "positions_angstrom": [[1.491, 1.993, 8.672], [2.507, 4.192, 10.182], [9.067, 2.102, 5.166], [2.117, 8.936, 11.081], [9.126, 8.83, 7.324], [1.668, 5.371, 17.65], [10.117, 4.784, 8.048], [3.852, 3.66, 6.335], [1.049, 8.034, 7.391], [2.578, 7.891, 9.914], [8.272, 7.332, 5.324], [5.706, 0.946, 7.893], [7.557, 2.09, 9.652], [0.225, 10.238, 8.554], [5.2, 6.271, 6.95], [8.322, 10.027, 5.129], [3.523, 3.583, 7.896], [0.754, 0.826, 9.581], [2.392, 4.3, 11.834], [3.221, 9.058, 12.206], [4.795, 1.024, 12.504], [2.605, 4.09, 5.423], [10.39, 8.672, 8.327], [1.646, 10.419, 10.613], [9.45, 6.248, 11.642], [8.605, 2.078, 10.92], [6.566, 8.845, 10.466], [9.979, 4.781, 11.227], [1.323, 4.971, 5.798], [8.034, 4.657, 5.52], [4.728, 7.453, 5.944], [4.507, 6.543, 8.397], [7.152, 0.854, 8.644], [3.943, 8.838, 6.24], [5.027, 8.664, 9.951], [4.949, 4.838, 6.246], [10.183, 4.778, 9.625], [9.481, 3.463, 7.344], [6.614, 1.457, 5.448], [8.233, 0.871, 7.426], [0.058, 4.29, 5.058], [7.254, 10.002, 9.519], [0.225, 3.528, 18.948], [3.934, 7.957, 9.046], [1.112, 4.947, 7.426], [1.286, 8.006, 5.778], [10.058, 1.538, 10.45], [3.741, 1.9, 10.042], [4.82, 10.1, 5.813], [6.773, 6.34, 7.211], [0.768, 4.402, 12.08], [10.045, 7.947, 9.711], [9.26, 3.594, 5.727], [5.319, 1.043, 6.303], [2.801, 2.917, 9.179], [0.755, 6.652, 15.471], [4.266, 2.215, 11.582], [9.29, 6.03, 7.409], [9.034, 8.709, 5.7], [0.013, 8.662, 5.05], [8.076, 6.075, 6.327], [2.578, 8.879, 5.39], [1.52, 6.485, 5.301], [8.101, 0.973, 5.803], [7.217, 7.385, 10.312], [1.788, 6.739, 16.715], [9.872, 7.815, 11.333], [9.082, 8.888, 12.166], [3.565, 8.89, 7.819], [4.25, 2.17, 5.907], [5.463, 3.308, 11.41], [7.514, 7.7, 15.842], [6.923, 5.426, 23.244], [4.043, 7.512, 19.292], [4.211, 5.663, 23.343], [5.4, 8.965, 19.286], [6.886, 1.015, 16.777], [3.53, 9.904, 18.619], [9.247, 6.186, 18.335], [4.328, 1.76, 23.383], [8.235, 0.312, 23.385], [8.866, 1.645, 18.12], [5.714, 9.117, 17.268], [7.641, 9.638, 16.498], [5.861, 5.66, 15.676], [6.993, 7.354, 22.557], [1.429, 3.619, 21.774], [5.29, 7.376, 23.776], [0.009, 3.544, 23.363], [5.255, 3.491, 14.477], [4.817, 7.508, 13.884], [8.546, 2.166, 16.037], [3.2, 3.08, 16.306], [1.404, 3.318, 17.141], [8.425, 1.383, 20.976], [1.389, 1.442, 17.782], [9.586, 9.134, 23.178], [2.549, 4.066, 20.126], [3.894, 5.5, 19.702], [6.294, 0.282, 19.79], [10.469, 1.474, 19.213], [8.052, 8.112, 23.95], [8.338, 6.236, 21.412], [9.202, 5.163, 22.937], [5.718, 2.01, 21.95], [6.898, 1.998, 18.786], [2.742, 2.17, 22.301], [4.922, 5.45, 21.528], [8.683, 9.229, 18.149], [2.357, 5.076, 22.78], [3.006, 0.052, 23.542], [8.51, 9.067, 21.468], [6.413, 3.932, 21.795], [6.762, 7.548, 19.482], [3.238, 9.42, 21.227], [5.074, 2.306, 18.019], [10.285, 6.823, 23.423], [4.201, 8.99, 23.013], [2.199, 8.648, 19.43], [4.855, 9.675, 13.369], [4.659, 3.711, 23.858], [5.519, 0.071, 23.503], [8.046, 3.35, 22.842], [7.973, 1.431, 12.242], [0.098, 7.489, 20.194], [8.696, 7.871, 19.584], [4.634, 5.095, 17.998], [9.413, 1.855, 22.72], [3.27, 6.913, 16.056], [0.234, 0.406, 23.33], [2.17, 6.54, 20.205], [5.18, 3.825, 16.625], [6.855, 0.17, 21.877], [0.379, 5.594, 19.293], [6.795, 3.654, 19.942], [2.904, 7.404, 23.239], [1.715, 0.274, 21.81], [0.942, 8.045, 11.838], [1.321, 6.881, 22.031], [5.826, 8.824, 21.61], [0.432, 1.917, 21.203], [0.09, 5.11, 21.31], [0.863, 8.85, 22.146], [1.007, 10.301, 19.904], [8.371, 5.595, 16.122], [1.447, 7.932, 17.738], [3.587, 9.682, 14.925], [5.361, 7.591, 15.882], [5.012, 5.436, 13.8], [7.258, 3.598, 17.049], [6.711, 3.115, 13.223], [3.832, 0.645, 16.813], [6.462, 9.366, 11.983], [6.462, 9.842, 14.544], [8.838, 0.289, 15.138], [2.342, 7.572, 13.959], [2.959, 2.874, 12.339], [8.115, 3.369, 14.52], [10.256, 3.309, 16.111], [6.644, 5.266, 10.552], [8.715, 3.712, 11.34], [8.016, 10.134, 13.272], [6.625, 5.198, 12.713], [3.154, 5.497, 12.617]]}, "structure_after_r2SCAN": {"cell_angstrom": [10.5, 10.5, 29.0], "elements": "O O O Si O O Si Si O O O O O O Si O O Si Si O O O Si O O Si Si Si Si O O O Si Si O O O O O O O O O Si O Si O O O O O O Si Si Si O Si O Si O Si O O Si O Si Si O O O O O O O Hf Hf O O O Hf O O O Hf O Hf Hf O O O O Hf O Hf O O Hf O Hf O Hf O O Hf O Hf O O O O O O Hf O O O O Hf Hf Hf O O O O O Hf O Hf O O O Hf Hf Hf O O Hf O Hf O O O O O Nd O O Sc Sc O Sc Nd O O O Nd O O O Nd O Sc O O", "tags": "01010100010011000111100111110000001010000111001100110011100000001111001121211112211112222111111121111222212212222111221122211112121121122122112111111111111111111111", "positions_angstrom": [[1.491, 1.993, 8.672], [2.497, 4.2, 10.171], [9.067, 2.102, 5.166], [2.138, 8.936, 11.076], [9.126, 8.83, 7.324], [1.47, 5.459, 17.534], [10.117, 4.784, 8.048], [3.852, 3.66, 6.335], [1.049, 8.034, 7.391], [2.591, 7.88, 9.916], [8.272, 7.332, 5.324], [5.706, 0.946, 7.893], [7.567, 2.103, 9.626], [0.218, 10.242, 8.533], [5.2, 6.271, 6.95], [8.322, 10.027, 5.129], [3.523, 3.583, 7.896], [0.749, 0.821, 9.572], [2.397, 4.319, 11.828], [3.257, 9.106, 12.175], [4.9, 1.142, 12.515], [2.605, 4.09, 5.423], [10.39, 8.672, 8.327], [1.633, 10.405, 10.597], [9.46, 6.234, 11.629], [8.604, 2.069, 10.905], [6.565, 8.843, 10.469], [10.002, 4.767, 11.221], [1.323, 4.971, 5.798], [8.034, 4.657, 5.52], [4.728, 7.453, 5.944], [4.507, 6.543, 8.397], [7.152, 0.854, 8.644], [3.943, 8.838, 6.24], [5.037, 8.701, 9.917], [4.949, 4.838, 6.246], [10.197, 4.787, 9.618], [9.481, 3.463, 7.344], [6.614, 1.457, 5.448], [8.233, 0.871, 7.426], [0.058, 4.29, 5.058], [7.265, 10.004, 9.521], [0.169, 3.552, 18.968], [3.946, 7.957, 9.049], [1.112, 4.947, 7.426], [1.286, 8.006, 5.778], [10.061, 1.541, 10.434], [3.725, 1.88, 10.026], [4.82, 10.1, 5.813], [6.773, 6.34, 7.211], [0.771, 4.364, 12.079], [10.07, 7.932, 9.706], [9.26, 3.594, 5.727], [5.319, 1.043, 6.303], [2.791, 2.92, 9.179], [0.746, 6.855, 15.328], [4.272, 2.251, 11.537], [9.29, 6.03, 7.409], [9.034, 8.709, 5.7], [0.013, 8.662, 5.05], [8.076, 6.075, 6.327], [2.578, 8.879, 5.39], [1.52, 6.485, 5.301], [8.101, 0.973, 5.803], [7.2, 7.382, 10.317], [1.703, 6.828, 16.625], [9.903, 7.805, 11.33], [9.079, 8.879, 12.121], [3.565, 8.89, 7.819], [4.25, 2.17, 5.907], [5.44, 3.36, 11.307], [7.438, 7.617, 15.884], [6.932, 5.463, 23.198], [4.0, 7.541, 19.172], [4.22, 5.7, 23.298], [5.319, 9.04, 19.253], [6.927, 0.938, 16.749], [3.463, 9.951, 18.573], [9.145, 6.184, 18.342], [4.336, 1.797, 23.337], [8.244, 0.348, 23.34], [8.725, 1.83, 18.14], [5.716, 9.088, 17.261], [7.625, 9.548, 16.481], [5.754, 5.612, 15.687], [7.001, 7.39, 22.512], [1.438, 3.656, 21.729], [5.298, 7.413, 23.731], [0.018, 3.58, 23.317], [5.017, 3.523, 14.41], [4.799, 7.583, 13.932], [8.459, 2.07, 16.008], [2.919, 3.097, 16.257], [1.136, 3.392, 17.108], [8.536, 1.375, 20.901], [1.086, 1.458, 17.623], [9.594, 9.17, 23.133], [2.512, 4.149, 20.071], [3.886, 5.56, 19.671], [6.249, 0.345, 19.769], [10.278, 1.492, 19.275], [8.06, 8.148, 23.904], [8.347, 6.273, 21.367], [9.21, 5.2, 22.892], [5.727, 2.046, 21.904], [6.712, 2.018, 18.64], [2.75, 2.206, 22.256], [4.93, 5.487, 21.483], [8.701, 9.285, 18.137], [2.366, 5.112, 22.735], [3.015, 0.089, 23.497], [8.519, 9.104, 21.423], [6.422, 3.968, 21.75], [6.706, 7.611, 19.468], [3.252, 9.439, 21.161], [4.887, 2.121, 17.753], [10.293, 6.86, 23.378], [4.209, 9.027, 22.967], [2.13, 8.684, 19.384], [4.852, 9.722, 13.41], [4.667, 3.747, 23.812], [5.528, 0.108, 23.458], [8.055, 3.387, 22.796], [7.965, 1.396, 12.195], [0.076, 7.546, 20.104], [8.641, 7.903, 19.554], [4.469, 5.015, 17.945], [9.421, 1.892, 22.674], [3.218, 6.905, 16.007], [0.242, 0.442, 23.285], [2.148, 6.587, 20.149], [4.932, 3.764, 16.529], [6.864, 0.207, 21.832], [0.323, 5.639, 19.278], [6.631, 3.646, 19.861], [2.913, 7.44, 23.193], [1.723, 0.31, 21.764], [0.968, 8.041, 11.848], [1.33, 6.917, 21.986], [5.834, 8.861, 21.564], [0.452, 1.958, 21.181], [0.092, 5.159, 21.282], [0.872, 8.886, 22.1], [0.982, 10.37, 19.853], [8.169, 5.453, 16.287], [1.439, 8.048, 17.637], [3.472, 9.801, 14.856], [5.298, 7.545, 15.976], [4.984, 5.487, 13.803], [7.017, 3.531, 16.977], [6.473, 2.96, 13.222], [3.284, 0.71, 16.78], [6.43, 9.378, 11.978], [6.471, 9.866, 14.524], [8.865, 0.224, 15.109], [2.392, 7.654, 13.932], [2.969, 2.888, 12.312], [7.898, 3.133, 14.465], [9.969, 3.541, 16.116], [6.786, 5.232, 10.677], [8.737, 3.706, 11.312], [8.029, 10.123, 13.264], [6.607, 5.135, 12.79], [3.119, 5.544, 12.6]]}, "notes_on_the_results": {"known_limit": "Where our DFT code holds a lanthanide's 4f shell in the core, it uses pslibrary's PAW files with an added f projector. That projector was set by agreement with VASP, so a repeat in VASP isn't wholly independent. "}, "run_times": ["melt and quench of 2 cells with the learned potential PET-MAD, 64 runs (164 atoms): 2,202 to 6,378 s each on 4 vCPUs (AMD EPYC, Intel Xeon).", "r²SCAN relaxation in our DFT code, 128 runs (164 atoms): 132 to 704 s each on 16 vCPUs (AMD EPYC, Intel Xeon).", "HSE06 single point in our DFT code, 4 runs (164 atoms): 435 to 778 s each on 16 vCPUs (AMD EPYC)."]}